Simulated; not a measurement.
{"formula": "BaCaPt2Zn2", "space_group": "P-3m1", "property": "Bader charges", "method": {"name": "r²SCAN, with Bader's analysis of the density", "program": "our DFT code", "known_error": "In our tests on over 100 crystals, our DFT code's and VASP's mean charges of an element differed by 0.01 e in the median, and by about 0.3 e at most, in perchlorates, where our DFT code's match a calculation with all the electrons."}, "notes": ["A Bader charge is not an oxidation state: in a salt it's usually smaller, and in an alloy it also counts how the atoms share the space.", "Our own script averages the atoms' charges, and gives any maximum of the density on a bond between two like atoms of a non-metal or metalloid to those atoms.", "Electrons between the atoms, as in an electride, count as an atom's unless the density has a maximum there.", "The values leave out spin–orbit coupling."], "structure": {"cell": {"a": 4.409, "c": 8.237}, "sites": [["Ba", "1a", 0, 0, 0], ["Ca", "1b", 0, 0, 0.5], ["Pt", "2d", "1/3", "2/3", 0.2837], ["Zn", "2d", "1/3", "2/3", 0.7074]], "relaxed_in": "r²SCAN", "starting_structure": "a calculated one from the Alexandria database"}, "values": {"mean_charges_e": {"Ba": 1.29, "Ca": 1.4, "Pt": -1.43, "Zn": 0.09}, "mean_basin_volumes_Å3": {"Ba": 27.2, "Ca": 13.1, "Pt": 31.2, "Zn": 17.9}}, "ground_state": {"method": "r²SCAN", "program": "our DFT code", "energy_above_hull_meV_per_atom": 22, "magnetic_order": "none"}, "run_times": {"this_property": ["Our DFT code, r²SCAN single point with Bader charges (6 atoms, 726 k-points): 19 s on 4 vCPUs (AMD EPYC)."]}}